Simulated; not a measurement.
{"formula": "IrP2", "space_group": "P2_1/c", "property": "point defect", "of": {"defect": "C on P's site", "site": ["P", "4e", 0.1654, 0.1235, 0.8119]}, "method": {"name": "HSE06 supercell at one k-point, with the atoms held where r²SCAN left them after a search in PBEsol, and corrected for its size", "program": "VASP 6.6.1, with our DFT code for the band gap and the permittivities, our DFT code for the step to the valence-band top, and pydefect 0.10.1 for the correction", "known_error": "Only two deep acceptors' levels were checked, which were 0.06 and 0.13 eV deeper than measured. Any check of this hybrid's levels against measurement, here or in the notes, used r²SCAN's step from the supercell's highest filled level to the valence-band top. None was repeated with the hybrid's own step, which is used here. That step is calculated in our DFT code, and is taken to be the same in VASP."}, "notes": ["Charges from +1 to −1 were calculated, in a supercell of 72 atoms whose images lie 11.0 Å apart. There, at one mean-value k-point, away from Γ, VASP relaxed nine defect structures with PBEsol, and then, with r²SCAN, the best at each charge that the defect held. A relaxation stops, often at its first step in the second functional, once it is predicted to gain under 4 meV more in the first or 8 meV in the second, and that gain is counted. One that runs out of steps may have up to 50 meV left. The size correction (after Kumagai and Oba) uses a static permittivity of 20 to 22 by axis. Of two sites it is on the one that is lowest at a charge of −1, by 0.52 eV in PBEsol. Its other charges were started only there, and on another site its levels may differ.", "Only the nearest neighbours are listed, so longer bonds may be left out."], "caution": "Some of these results are doubtful; see the notes after them.", "values": {"host_band_gap_eV": 1.17, "stable_charges": [0, -1], "transition_levels": [{"charges": "0/-1", "above_valence_band_eV": null, "below_conduction_band_eV": null}]}, "structure": {"cell": {"a": 5.771, "b": 5.806, "c": 5.87, "beta": 111.32}, "sites": [["Ir", "4e", 0.2278, 0.0011, 0.2085], ["P", "4e", 0.1654, 0.1235, 0.8119], ["P", "4e", 0.3422, 0.6183, 0.1298]], "relaxed_in": "r²SCAN", "starting_structure": "a calculated one from the Materials Project"}, "ground_state": {"method": "r²SCAN", "program": "our DFT code", "energy_above_hull_meV_per_atom": 0, "magnetic_order": "none"}, "notes_on_the_results": {"notes": ["VASP then ran HSE06 on three of the defect's structures and on the perfect cell, with the atoms held. Those are the states that were stable in r²SCAN or might become so, and the hybrid hasn't tested any other charge. The valence-band top is the perfect cell's highest level, moved by HSE06's own step from its k-point to the true top, and the gap of 1.2 eV is HSE06's by our DFT code. These values leave out spin–orbit coupling, which hardly changes the ground state's gap. The step from the perfect cell's highest filled level to the valence-band top is 0.24 eV, by two HSE06 runs in our DFT code on r²SCAN's structures: the perfect supercell at its one k-point, and the crystal's own cell on a k-mesh. Having only one k-point shifts that level, usually downwards through the exact exchange, and counting the step from it cancels that error.", "A carrier is widely spread in the hybrid. In so small a cell its exchange with itself and the size correction then make its level too deep, so that isn't settled. In our tests such acceptors came out 0.15 to 0.35 eV deeper than measured.", "As the Fermi level rises through the gap, the defect's charge goes from 0 to −1. (0/−1) isn't settled, and came out 0.11 eV above the valence-band top and 1.06 eV below the conduction-band bottom. No positive state was found to be stable in the gap (though the crossing (+1/0) lies only 0.02 eV inside the valence band).", "Counting from the valence-band top, the study from r²SCAN's energies, in the same gap, has (0/−1) shallow, about 0.016 eV from the valence-band top by a hydrogen-like model.", "At a charge of −1, it has 1 P at 1.94 Å and 3 Ir at 2.21 to 2.25 Å, where P had 1 P at 2.22 Å and 3 Ir at 2.33 Å. At a charge of 0, with one unpaired electron, it has 1 P at 1.92 Å and 3 Ir at 2.20 to 2.28 Å, where P had 1 P at 2.22 Å and 3 Ir at 2.33 Å.", "At a charge of 0 a carrier has a wide orbital, which in so small a cell gains up to 0.12 eV too much by exchange with itself, so it may be bound that much less.", "The remaining notes are on the crystal's structure and ground state.", "At its size, the gap in r²SCAN is typically 20 to 40% too narrow, by our tests, and can be under half the real one."]}, "run_times": {"this_property": ["Our DFT code, r²SCAN single point (12 atoms, 48 k-points): 7 s on 4 vCPUs (AMD EPYC).", "Our DFT code, HSE06 single point with band energies (12 atoms, 80 k-points, bands at 5 k-points): 1.7 min on 16 vCPUs (AMD EPYC).", "Our DFT code, r²SCAN single point with band energies (12 atoms, 96 k-points, bands at 4 k-points): 13 s on 4 vCPUs (AMD EPYC).", "Our DFT code, r²SCAN DFPT Γ-point phonons, permittivity and Born charges with their ground state (12 atoms, 80 k-points, further k-points of its own for the field's response): 34 s on 16 vCPUs (AMD EPYC).", "pydefect, finite-size charge corrections, 11 runs: 2 to 3 s each on 4 vCPUs (AMD EPYC), summing to 25 s.", "Our DFT code, HSE06 single point of the perfect supercell for the step to the valence-band top (72 atoms, 1 k-point): 28 s on 16 vCPUs (Intel Xeon).", "Our DFT code, HSE06 single point with band edges for the step to the valence-band top (12 atoms, 125 k-points): 76 s on 16 vCPUs (Intel Xeon).", "Its runs, timed or not, include those on the perfect crystal, and the semilocal search for the defect's structures."]}}